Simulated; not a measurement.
{"formula": "YSc3O6", "space_group": "Ia-3", "property": "surface energy and band edges", "of": {"face": "(2 0 1)", "termination": "O (out of 4 O), with Sc at 0.86 Å, ScO at 0.99 Å, O at 1.11 Å, 3 O (out of 4 O) at 1.42 Å and Y2Sc2 at 1.85 Å beneath it as cut"}, "method": {"name": "r²SCAN on a slab", "program": "dft", "known_error": "In our r²SCAN tests on ten faces, ionisation energies were 0.8 eV too low on average and up to 1.7 (MgO and ZnO), and seven faces' affinities 0.4 eV off on average and up to 1.2; the surface energy is untested."}, "notes": ["The band edges are the crystal's own, and leave out the face's states in the gap.", "The cut isn't flat, but goes round some atoms.", "The cut breaks 16.0 Sc–O (2.08 to 2.24 Å) and 3.6 Y–O (2.24 Å) bonds per nm², for the two new faces together.", "The slab is bare and stoichiometric. A learned potential (PET-OMat) chose its cut and starting positions, from which r²SCAN relaxed it, with its middle held. A reconstruction may have been missed.", "The remaining notes are on the crystal's structure and ground state.", "The gap in r²SCAN is typically 20 to 30% too narrow, by our tests."], "values": {"surface_energy_J_per_m2": 1.87, "ionisation_energy_eV": 6.39, "electron_affinity_eV": 2.22, "gap_at_face_eV": 3.52, "filled_surface_states_above_valence_top_eV": 0.66, "tensile_surface_stress_averaged_over_directions_N_per_m": -0.6, "outer_atoms_move_out_from_slab_middle_A": {"O": -0.17}}, "structure": {"cell": {"a": 10.032}, "sites": [["Y", "8a", 0, 0, 0], ["Sc", "24d", 0.2804, 0, 0.25], ["O", "48e", 0.1022, 0.1484, 0.6318]], "relaxed_in": "r²SCAN", "starting_structure": "an ordered model of a disordered alloy, made by putting other elements into a structure from the Materials Project or the Crystallography Open Database and relaxing it with the learned potential PET-OMat", "slab": {"atoms": 320, "thickness_A": 17.9, "surface_cell": {"a": 10.03, "b": 22.43, "gamma": 90.0}}}, "ground_state": {"method": "r²SCAN", "program": "dft", "energy_above_hull_meV_per_atom": 33, "magnetic_order": "none"}, "notes_on_the_results": {"notes": ["A calculation of the band edges in HSE06 failed.", "Another cut of this face gives 1.81 J/m²."]}, "run_times": {"this_property": ["The learned potential PET-OMat, first guess at the structure, which DFT may not use (40 atoms): 13 s on 4 vCPUs (AMD EPYC).", "The learned potential PET-OMat, screening and relaxations of candidate slabs, 5 runs: from 11 s (at most 128 atoms) to 11 min (at most 200 atoms, 6 faces) on 16 vCPUs, summing to 20 min.", "r²SCAN relaxation in a fixed cell, 8 runs (cell with vacuum): from 34 s (80 atoms, 4 k-points, 5 steps) to 5.6 min (320 atoms, 2 k-points, 5 steps) on 16 vCPUs (AMD EPYC), summing to 20 min.", "r²SCAN single point, 15 runs: from 17 s (160 atoms, 1 k-point, cell with vacuum) to 2.8 min (320 atoms, 2 k-points, cell with vacuum) on 16 vCPUs (AMD EPYC), summing to 18 min.", "r²SCAN single point (40 atoms, 36 k-points): 37 s on 4 vCPUs (AMD EPYC).", "r²SCAN single point with band energies, 4 runs (cell with vacuum): from 3.0 min (240 atoms, 4 k-points, bands at 6 k-points) to 6.9 min (320 atoms, 2 k-points, bands at 9 k-points) on 16 vCPUs (AMD EPYC), summing to 19 min.", "r²SCAN single point with band energies (40 atoms, 3×3×3 k-mesh, bands at 1 k-point): 10 s on 4 vCPUs (AMD EPYC).", "HSE06 single point with band energies (40 atoms, 3×3×3 k-mesh, bands at 1 k-point): 53 s on 16 vCPUs (Intel Xeon).", "HSE06 single point, 2 runs (cell with vacuum): 17 min (160 atoms, 1 k-point) and 51 min (80 atoms, 4 k-points) on 16 vCPUs (AMD EPYC).", "HSE06 single point, out of memory, 2 runs (200 atoms, 2 k-points, cell with vacuum): 73 to 89 s each on 16 vCPUs (AMD EPYC).", "Together these used 40 vCPU-hours.", "These runs were for 4 cuts of its faces together."]}}